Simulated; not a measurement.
{"formula": "La3SnO3", "space_group": "C2/m", "property": "band gap", "method": {"name": "HSE06, without phonons or spin–orbit coupling", "program": "dft", "known_error": "In our tests HSE06 left no gap in two magnets that are measured to have one of about 1 eV or more."}, "notes": ["The calculation keeps the crystal's symmetry, so it could miss a gap that needs orbitals or charges to order, or atoms to pair.", "The remaining notes are on the crystal's structure and ground state.", "Without a U, r²SCAN can turn an insulating oxide or halide with moments into a metal."], "caution": "The crystal's structure or ground state is in some doubt; see the notes after the results.", "structure": {"cell": {"a": 14.468, "b": 3.997, "c": 12.659, "beta": 120.13}, "sites": [["La", "4i", 0.1262, 0, 0.3992], ["La", "4i", 0.1228, 0, 0.9393], ["La", "4i", 0.3443, 0, 0.2959], ["Sn", "4i", 0.3862, 0, 0.8289], ["O", "4i", 0.0628, 0, 0.6926], ["O", "4i", 0.3086, 0, 0.0937], ["O", "4i", 0.334, 0, 0.4856]], "relaxed_in": "r²SCAN", "starting_structure": "a guess, made by putting other elements into another crystal's structure, and relaxing or resizing it with learned potentials"}, "values": {"band_gap_eV": 0.0, "sizes_of_the_largest_moments_within_atomic_spheres_μB": {"Sn": 0.12}}, "ground_state": {"method": "r²SCAN", "program": "dft", "energy_above_hull_meV_per_atom": 0, "band_gap_eV": 0.0, "band_gap_with_spin_orbit_eV": 0.0, "magnetic_order": "ferromagnetic"}, "notes_on_the_results": {"notes": ["Neither spin has a gap at the Fermi level in HSE06.", "The remaining notes are on the crystal's structure and ground state.", "DFT often gives a metal weak moments that the real one lacks, so this one's may not be real."]}, "run_times": {"this_property": ["HSE06 single point with band energies (14 atoms, 54 k-points, bands at 8 k-points, spin-polarised): 11 min on 16 vCPUs (AMD EPYC)."]}}